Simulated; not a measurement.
{"formula": "K3NaSi4", "space_group": "P2_1/c", "property": "refractive index and optical absorption", "method": {"name": "r²SCAN by independent particles, moved to HSE06's gap, without excitons, local fields, phonons or spin–orbit coupling", "program": "dft", "known_error": "In our tests on 54 crystals with direct gaps over 1.2 eV, it missed the refractive index measured below the gap by 3% on average, while Abbe numbers were about a quarter too high, and absorption near the edge was often only half the measured."}, "notes": ["The onsets share the error of HSE06's gap. In our tests on 150 semiconductors to which it gave 1 to 4 eV, HSE06 missed the measured gap by 0.3 eV on average, and was up to about 1 eV too narrow in ionic ones.", "Coordinates of k are in the reciprocal axes of the conventional cell.", "The remaining notes are on the crystal's structure and ground state.", "The gap in r²SCAN is typically 20 to 30% too narrow, by our tests."], "caution": "Some of these results are doubtful; see the notes after them.", "structure": {"cell": {"a": 6.713, "b": 13.811, "c": 11.6, "beta": 114.02}, "sites": [["K", "4e", 0.1264, 0.1432, 0.0697], ["K", "4e", 0.2662, 0.5234, 0.2355], ["K", "4e", 0.2851, 0.1131, 0.4749], ["Na", "4e", 0.4327, 0.7162, 0.6284], ["Si", "4e", 0.0756, 0.1929, 0.7681], ["Si", "4e", 0.1529, 0.6289, 0.9366], ["Si", "4e", 0.2199, 0.5847, 0.7549], ["Si", "4e", 0.2895, 0.7499, 0.8384]], "relaxed_in": "r²SCAN", "starting_structure": "a calculated one from the Materials Cloud three-dimensional crystals database, as copied in the data set Massive Atomic Diversity"}, "values": {"refractive_index_at_long_wavelengths": 2.62, "electronic_permittivity": 6.85, "refractive_index_at_589_nm": 3.36, "refractive_index_at_589_nm_by_polarisation": {"along b": 3.29, "at 11° from a": 3.29, "at 35° from c": 3.5}, "birefringence_at_long_wavelengths": 0.025, "birefringence_at_589_nm": 0.207, "abbe_number": null, "onset_of_direct_absorption_at_1_per_μm_eV": 2.01, "onset_above_band_gap_eV": 0.27, "onset_of_direct_absorption_at_10_per_μm_eV": 2.25, "direct_absorption_at_589_nm_per_μm": 5.5, "efficiency_of_an_ideal_solar_cell_0.5_μm_thick_by_direct_absorption_percent": 19.6}, "ground_state": {"method": "r²SCAN", "program": "dft", "energy_above_hull_meV_per_atom": 0, "magnetic_order": "none"}, "notes_on_the_results": {"notes": ["Every transition is moved up by 0.26 eV, which makes the least direct gap 1.92 eV, as in HSE06. The band gap in HSE06 is 1.74 eV, and without phonons nothing is absorbed between the two.", "The transition across r²SCAN's least direct gap, at a point near k = (0.5, 0.25, 0), is weak: its Kane energy 2|p|²/m is 0.08 eV, as a mean over polarisations. The first transition at that point whose mean Kane energy is 1 eV or more lies 0.60 eV higher.", "Some polarisation reaches 1 per μm at 1.99 eV, and at 2.07 eV all of them do, a spread of 0.09 eV. The first polarisation lies at 12° from c and the last nearly perpendicular to the bc plane, 85° apart.", "Up to 9 eV, the mean ε₂, smoothed, has a peak of 13 at 3.6 eV.", "Light of 589 nm lies above the direct gap, so the index there is the real part of a complex one, which we haven't tested and which can change fast with the wavelength. The mean index rises by 0.2744 from 656 to 486 nm, for an Abbe number of 8.6, which doesn't count, since the crystal absorbs at or near those wavelengths.", "Sunlight (AM1.5G) offers 21.4 mA/cm² above the band gap of 1.74 eV, of which a film 500 nm thick on a mirror, with no reflection at its front, absorbs 14.9 by direct transitions. With only the radiative loss of a perfect absorber with that gap, a film's efficiency would be 19.6%."]}, "run_times": {"this_property": ["HSE06 single point with band energies (32 atoms, 6 k-points, bands at 9 k-points): 51 s on 32 vCPUs (AMD EPYC).", "r²SCAN single point with independent-particle optics, 2 runs (32 atoms, 20 k-points): 29 s (1 k-point for the optics, 61 empty bands) and 18 min (171 empty bands) on 16 vCPUs (AMD EPYC).", "Together these used 5.4 vCPU-hours."]}}